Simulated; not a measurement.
{"formula": "Ca0.25Sr0.75MoO4", "space_group": "I4_1/a", "property": "random alloy", "of": {"alloy": "Ca1-xSrxMoO4", "x": 0.75}, "method": {"name": "r²SCAN on a special quasirandom cell of 120 atoms, at 0 K and without the entropy of mixing; the gap is HSE06's without spin–orbit coupling, self-consistent on one k-point, plus what a dense mesh adds in the end members, and with degenerate band edges averaged", "program": "The DFT code, and icet 4.0 for the arrangement", "known_error": "In our tests on 35 oxides of early transition metals to which it gave over 4 eV, HSE06's gap was always wider than the measured one, mostly an edge of absorption, by 1.0 eV on average; in 15 alloys, mostly of tetrahedral semiconductors, its bowing was 0.2 eV off on average."}, "notes": ["A point with no name holds a band edge of an end member, and in the alloy may lie on a valley's slope.", "In our tests two codes' mixing energies differed by up to 1.3 meV per atom, which here would be 0.04 eV in the interaction parameter.", "The distances are means over each shared site's 8 nearest atoms.", "The formation energy is relative to fcc Sr (ferromagnetic in r²SCAN, unlike the real metal; the moments lower that metal by about 8 meV per Sr atom), fcc Ca, bcc Mo and O₂ molecules.", "Coordinates of k are in the reciprocal axes of the conventional cell."], "structure": {"origin_choice": 2, "cell": {"a": 5.365, "c": 11.843}, "sites": [[{"Ca": 0.25, "Sr": 0.75}, "4a", 0, 0.25, 0.125], ["Mo", "4b", 0, 0.25, 0.625], ["O", "16f", 0.1411, 0.0123, 0.7072]], "relaxed_in": "r²SCAN", "starting_structure": "one between the relaxed CaMoO4 and SrMoO4, both begun in the structure of CaMoO4, which is a measured one from the Crystallography Open Database"}, "values": {"band_gap_eV": 5.15, "band_gap_with_spin_orbit_eV": 5.15, "gap_type": "direct", "valence_top_at": "Γ", "conduction_bottom_at": "Γ", "gaps_to_the_conduction_edge_at_other_points_eV": {"near k = (0.35, 0.54, 0)": 5.47}, "bowing_at_this_x_eV": 0.03, "end_members_gaps_in_this_structure_eV": {"CaMoO4": 4.88, "SrMoO4": 5.25}, "mixing_energy_meV_per_atom": 4.4, "interaction_parameter_eV_per_shared_site": 0.141, "formation_energy_eV_per_atom": -2.763, "density_g_per_cm3": 4.59, "volume_Å3_per_atom": 14.2, "volume_above_vegards_law_percent": 0.1, "mean_nearest_neighbour_distances_Å": {"Ca–O": 2.5, "Sr–O": 2.58}}, "ground_state": {"method": "r²SCAN", "program": "dft", "energy_above_hull_meV_per_atom": 4}, "notes_on_the_results": {"notes": ["The structure is the supercell's average, in CaMoO4's symmetry, and the atoms lie up to 0.12 Å from its sites. A learned potential took the relaxation's first steps, and DFT finished it."]}, "run_times": {"this_property": ["r²SCAN single point, 2 runs (12 atoms): 5 s (75 k-points, spin-polarised) and 6 s (245 k-points) on 4 vCPUs.", "r²SCAN relaxation (12 atoms, 75 k-points, 5 steps): 3 s on one H100 GPU.", "r²SCAN single point with band energies, 2 runs (12 atoms, 75 k-points): 3 s (bands at 3 k-points) and 7 s (bands at 80 k-points) on 4 vCPUs (AMD EPYC).", "The learned potential PET-MAD, first guess at the structure, which DFT may not use (12 atoms): 15 s on 4 vCPUs (AMD EPYC).", "r²SCAN single point, 4 runs (12 atoms): from 9 s (75 k-points, spin-polarised) to 10 s (200 k-points) on 4 vCPUs (AMD EPYC), summing to 37 s.", "r²SCAN relaxation (12 atoms, 75 k-points, 5 steps): 10 s on 4 vCPUs (AMD EPYC).", "r²SCAN relaxation (120 atoms, 2×2×2 k-mesh, 4 steps): 68 s on 16 vCPUs (AMD EPYC).", "r²SCAN single point with band energies, 4 runs (12 atoms): from 5 s (10 k-points, bands at 2 k-points) to 10 s (75 k-points, bands at 49 k-points) on 4 vCPUs (AMD EPYC), summing to 26 s.", "r²SCAN single point with band energies (120 atoms, 1 k-point, bands at 5 k-points): 40 s on 16 vCPUs (AMD EPYC).", "The learned potential PET-MAD, relaxations of the shaken end members, with the choice of their supercell (120 atoms): 78 s on 4 vCPUs (AMD EPYC).", "HSE06 single point with band energies, 4 runs (12 atoms, bands at 2 k-points): from 11 s (32 k-points) to 16 s (10 k-points) on 16 vCPUs (AMD EPYC), summing to 53 s.", "icet and the learned potential PET-MAD, search for a special quasirandom structure, and its relaxation to start DFT from (120 atoms): 54 s on 4 vCPUs (AMD EPYC).", "r²SCAN+SOC single point with band energies, 2 runs (12 atoms, 10 k-points, bands at 2 k-points): 11 to 12 s each on 4 vCPUs (AMD EPYC).", "HSE06 single point with unfolded bands (120 atoms, 1 k-point, bands at 2 k-points): 30 min on 16 vCPUs (AMD EPYC).", "Together these used 9.0 vCPU-hours and 3 s of an H100.", "Its runs, timed or not, include those on its pure end members."]}}